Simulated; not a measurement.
{"formula": "CaGaAl", "space_group": "C2/m", "property": "optical response and colour of a metal", "method": {"name": "r²SCAN", "program": "dft", "known_error": "In our tests on 21 metals, its reflectance near 633 nm missed the measured one by 4 percentage points in the median, but by 19 to 28 in copper, TiN and AuAl₂, and in an earlier test by 38 in VN."}, "notes": ["The spectrum is that of independent particles, without local fields or spin–orbit coupling. The free electrons' damping isn't calculated, but taken as 0.1 eV. The transitions between bands are smeared by 0.1 eV, and their lifetimes, which would smooth peaks and dips, are left out.", "A reflectance is a flat surface's at normal incidence, and the colour is that of its mirror reflection in daylight. They and ε are means over polarisations. The film is free-standing and has that mean ε, and the sunlight is AM1.5G. The sphere is far smaller than the wavelength, and a value for a range is a mean over photon energy.", "The lowest plasmon is taken as the first energy at which ε₁ rises through zero with an ε₂ under 2, or under 5 if that zero is sharp. The strongest peak of energy loss can lie far higher. Over 8 eV ε₁ often grazes zero, so the plasmon can be many eV wide, and another zero could have counted. Its energy hasn't been tested against measurement."], "values": {"unscreened_plasma_energy_of_free_electrons_eV": 3.32, "least_unscreened_plasma_energy_over_polarisations_eV": 2.69, "polarisation_of_plasmon_and_onset": "in the direction in which the crystal conducts best", "lowest_plasmon_eV": 13.15, "interband_onset_eV": null, "reflectance_percent": {"450 nm": 62, "550 nm": 59, "633 nm": 56, "650 nm": 56}, "permittivity_at_633_nm": {"ε1": 7.2, "ε2": 29}, "interband_ε2": {"0.5 eV": 40, "0.75 eV": 23, "1 eV": 25, "1.25 eV": 24, "1.5 eV": 26, "2 eV": 29, "3 eV": 19, "5 eV": 4.3}, "colour_CIELAB": {"L*": 81, "a*": -1, "b*": -3, "C*": 3}, "sunlight_absorbed_by_an_opaque_piece_percent": 43, "daylight_through_a_10_nm_film_percent": 15, "width_of_hyperbolic_range_eV": 0.0, "absorption_of_a_small_sphere_in_water_um2_per_um3": {"400 to 700 nm": 10, "700 to 1350 nm": 4.2}, "mean_interband_ε2_from_800_to_2500_nm": 26}, "structure": {"cell": {"a": 10.555, "b": 4.507, "c": 7.389, "beta": 132.44}, "sites": [["Ca", "4i", 0.0494, 0, 0.3029], ["Ga", "4i", 0.3399, 0, 0.2834], ["Al", "4i", 0.3366, 0, 0.9057]], "relaxed_in": "r²SCAN", "starting_structure": "a calculated one from the Materials Project"}, "ground_state": {"method": "r²SCAN", "program": "dft", "energy_above_hull_meV_per_atom": 12, "magnetic_order": "none"}, "notes_on_the_results": {"notes": ["The free electrons' plasma energy is 3.32 eV (3.7 nearly perpendicular to the bc plane, 3.5 along b and 2.7 at 3° from c). The plasmon is given for light polarised in the direction in which the crystal conducts best. That polarisation's ε₁ first rises through zero at 0.73 eV, but with an ε₂ of 32 that is too damped to count as a plasmon. The lowest zero that is sharp, or has little loss, is the plasmon at 13.15 eV.", "Up to 8 eV, the mean ε₂ of the transitions between bands has local peaks of 41 at 0.5 eV and 29 at 2.1 eV. For light polarised in the direction in which the crystal conducts best, the ε₂ of the transitions between bands is already over 1 at 0.3 eV, the lowest energy that is looked at, so no onset is given. A clear window, in which it stays under 1 just above the plasmon, is looked for only where the plasmon lies under 5 eV.", "At 633 nm, by axis, ε is 2.9 + 37i perpendicular to the bc plane, 7.5 + 22i along b and 11 + 29i along c. Depending on the polarisation, the reflectance runs from 51 to 62%, a contrast of 11 points.", "The absorption of a small sphere of it in water has no strong, clear peak between 0.5 and 5 eV, but rises to 116 μm² per μm³ by 5 eV. The sphere's plasmon needs ε₁ near −3.5 and a small ε₂.", "From 2.03 eV to 2.50 eV, ε₁ is negative for one polarisation and positive for another, and that is the widest of several such stretches. But to count as hyperbolic it has to be larger in size than ε₂ in both, and no such range is 0.05 eV wide. Within that stretch it comes nearest at 2.20 eV, where ε is −4.6 + 30i nearly perpendicular to the bc plane and 6.5 + 27i along b.", "The remaining notes are on the crystal's structure and ground state.", "Another structure of this formula, one from Alexandria in space group Pnma, lies 10 meV per atom below the crystal."]}, "run_times": {"this_property": ["r²SCAN single point with independent-particle optics (6 atoms, 480 k-points, 240-point k-mesh for the optics, 75 bands, k·p interpolation between the k-points): 80 s on 4 vCPUs (AMD EPYC)."]}}